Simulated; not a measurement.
{"step": "SiHCl3* → SiCl3* + H*", "covered_by": "Cl*, 8 in the cell, or 6.9 a nm²", "face": "NiSi(111)", "about": "Part of a network of reactions for the thermal atomic layer deposition of NiSi on itself. The slab was cut from the crystal at rev-vdW-DF2's lattice (a = 5.156, b = 3.364, c = 5.600 Å), and is 8.2 Å thick, with its lowest 57% of atoms held and Ni and Si outermost. In rev-vdW-DF2 it had the lowest surface energy, by only 1 to 3%, of 39 endings of 9 low-index faces that aren't polar, each in its smallest cell, at chemical potentials midway between those of the film's equilibria with its two neighbouring solids. In rev-vdW-DF2's tests of this slab with Cl, CO and an adatom, a finer k-mesh than the energies' moved an energy of adsorption by up to 0.01 eV (0.8%), a wider cell (where the site was the same) by 0.009 eV (0.7%), and more held layers by 0.03 eV (2.3%), where the percentages are of those energies' mean size.", "method": "Plane-wave PAW DFT in our DFT code. rev-vdW-DF2 made the structures and vibrations, from starts that learned potentials proposed, and r²SCAN+rVV10, optB88-vdW and RPBE are single points on those structures. optB88-vdW is close kin to rev-vdW-DF2, so their agreement shows little. RPBE has no dispersion, so it binds large fragments too weakly, to the slab and to each other. A star marks what is adsorbed. Energies are electronic, with no zero-point energy unless they say so. PET-MAD ran with D3 dispersion. The slab is Ni42Si48, with its lowest 51 atoms held, in a cell of 1.16 nm² by 25 Å, with a dipole correction. Its k-mesh is 2×2 shifted for structures and 3×3 shifted for energies, which are extrapolated from a Gaussian smearing of 0.2 eV. Each energy had a search for lower electronic states. rev-vdW-DF2's also tested for a magnet, and the other methods have spin only where it found one. In a bond or a structure the slab's atoms are marked (s) and the layer's (l), and z is from the slab's highest atom under the layer alone. Atoms count as bonded within 1.22 times the sum of their covalent radii plus 0.1 Å, and hollows of different stacking aren't told apart. Wavenumbers are with the slab held still, so by the reduced mass the stretch of a bond to one of its atoms is too low, by up to about half where that atom is much the lighter. The layer is held still too, so the stretch of a heavy atom's bond to one of its light atoms can be several times too low. The layer's copies are spectators, and whatever the equation names is added to them. Every structure has that same count, which stay whole on the slab but are arranged anew, and its energy is taken against the layer alone, as its own search arranged it, which needn't be the lowest way. What is added can squeeze the spectators into the rest of a small cell, which can cost more than on a wide face at this coverage. Only a metal atom that is added, bare or in a complex, may bond to spectators, and not if one of its ligands is their like. Any other bond to one counts as another species, and so as another step. Whether such a layer would form, or last at a process's temperature, isn't tested here. Each reactant and product is at its lowest found, in a cell of its own with the whole layer. But SiHCl3* was sought by landing the free molecule, so a lower form may lie behind a barrier. A path may pass through such a form, and the values still count from the given one.", "the_layer_alone_in_rev-vdW-DF2": {"copies_by_their_bonds": {"Cl to 1 Si": 6, "Cl to 1 Ni and 1 Si": 2}}, "search": "The learned potential PET-MAD began 18 scans and 40 guesses with the bonds half made, tried tops in 80 further arrangements of the spectators, and refined the lowest. DFT tried 3 of its lowest paths, and a lower one may exist. Moves between sites, of the spectators too, are taken to be faster than the step.", "known_errors": ["Against 15 barriers of small molecules on Ru, Rh, Ir and NiAl, derived from measurements (three are those of functionals that match molecular beams, one of them RPBE), the mean absolute error was 0.41 eV (46% of the mean size) in rev-vdW-DF2, 0.50 (55%) in r²SCAN+rVV10, 0.35 (39%) in optB88-vdW and 0.16 (18%) in RPBE. On average rev-vdW-DF2 put the 7 from the gas 0.56 eV (77%) too low, the 5 splittings on the surface 0.29 eV (31%) too low and the 3 recombinations 0.28 eV (22%) too high. In rev-vdW-DF2, 29 differences between them of over 0.2 eV (0.87 on average) were 58% off, and 86% had the right sign. So rev-vdW-DF2 missed our pass mark (0.2 eV and 25%, with differences under 50% off and 85% right in sign). RPBE met it. Trends between faces are barely tested. No measured case had a halogen, a precursor or a large ligand, or was on Mo or a silicide.", "That check is of clean faces. Among spectators only two values were checked, water's binding among O on Ru and CO's barrier to burning among O on Rh (with 0.44 of a layer, against the measured 0.5), and the mean absolute error was 0.18 eV (20% of the mean size) in rev-vdW-DF2, 0.33 (37%) in r²SCAN+rVV10, 0.18 (21%) in optB88-vdW and 0.27 (30%) in RPBE. These are too few for a pass.", "A lower arrangement may exist. A fragment that is no step's reactant has seldom had such a start.", "Of 161 random states and tops on covered faces, a search twice as long from another seed found one lower by over 0.1 eV for 29 (18%), by 1.12 eV at most, and only a higher one for 25. It found one for 1 of the 2 that had none.", "In 14 random cases with no spin in the narrower cells, VASP's r²SCAN+rVV10 gave the saddles' heights over their two ends within 0.008 eV of this program's on average (1.0% of their mean size), and 0.04 eV at worst."], "outcome": "The top is a saddle that was converged on DFT's forces, with a negative curvature along its mode. DFT relaxations from its two sides gave the structures before and after it. Those could stop at 0.05 eV/Å, so either may be a shelf and no true minimum.", "top_above_the_reactants_eV": {"covered": {"rev-vdW-DF2": 1.1, "r²SCAN+rVV10": 1.11, "optB88-vdW": 1.21, "RPBE": 1.97, "range": "0.87 eV, 65% of their mean size (0.11 eV without RPBE)"}, "clean": {"rev-vdW-DF2": 0.3, "r²SCAN+rVV10": 0.28, "optB88-vdW": 0.36, "RPBE": 0.51}}, "top_above_the_free_molecule_eV": {"covered": {"rev-vdW-DF2": 0.72, "r²SCAN+rVV10": 0.71, "optB88-vdW": 0.69, "RPBE": 2.19, "range": "1.50 eV, 139% of their mean size (0.03 eV without RPBE)", "signs": "agree"}, "clean": {"rev-vdW-DF2": -0.11, "r²SCAN+rVV10": -0.15, "optB88-vdW": -0.13, "RPBE": 0.72}}, "rise_of_the_top_from_the_clean_face_eV": {"rev-vdW-DF2": 0.83, "r²SCAN+rVV10": 0.86, "optB88-vdW": 0.83, "RPBE": 1.47, "range": "0.64 eV, 64% of their mean size (0.03 eV without RPBE)", "signs": "agree"}, "rates": {"about": "By transition-state theory, at kT/h over the highest in free energy of the top and the two sides, with no tunnelling, diffusion or count of equivalent paths. Where two fragments meet, a constant is per site, and is to be multiplied by both coverages. The adsorbate's atoms vibrate harmonically on a rigid slab, with imaginary modes and those under 50 cm⁻¹ raised to that, which understates the entropy of what is loosely bound. They leave out the layer's own vibrations and the entropy of its arrangements. The products apart have no energy here, so no rise to them is counted.", "°C": [200, 300, 400], "forward": {"rev-vdW-DF2_zero_point_change_to_the_top_eV": -0.08, "rev-vdW-DF2_prefactor_over_the_top_at_300_°C_per_s": "3.9e+11", "log10_rate_constant_per_s": {"rev-vdW-DF2": [0.7, 2.6, 4.0], "r²SCAN+rVV10": [0.5, 2.5, 3.9], "optB88-vdW": [-0.5, 1.6, 3.2], "RPBE": [-8.7, -5.1, -2.6], "range": [9.4, 7.7, 6.6], "range_without_RPBE": [1.2, 1.0, 0.8]}}, "from_the_gas": {"about": "Of an ideal gas that is trapped at every collision, and then either leaves or takes this step, on 15 sites a nm². It assumes a free way to where the path begins, which may be a ready hole in the layer, so the real chance may be orders of magnitude lower.", "collisions_per_site_and_s_at_10_Pa": [6900.0, 6300.0, 5800.0], "log10_chance_per_collision_if_the_way_in_is_free": {"rev-vdW-DF2": [-11.8, -10.4, -9.3], "r²SCAN+rVV10": [-11.7, -10.3, -9.3], "optB88-vdW": [-11.5, -10.1, -9.1], "RPBE": [-27.5, -23.3, -20.4], "range": [16.0, 13.2, 11.3], "range_without_RPBE": [0.3, 0.3, 0.2]}}}, "in_rev-vdW-DF2": {"apart": {"SiHCl3*": "it lies clear of the slab", "H*": "H to 1 Si"}, "along_the_path": {"before": {"eV_against_the_top_on_the_structures_mesh": -0.78, "parting_Si2–H3_Å": 1.48, "bonded": "it lies clear of the slab"}, "top": {"eV_against_the_top_on_the_structures_mesh": 0.0, "parting_Si2–H3_Å": 1.92, "bonded": "Si to 1 Ni; H to 1 Ni"}, "after": {"eV_against_the_top_on_the_structures_mesh": -0.14, "parting_Si2–H3_Å": 2.64, "bonded": "Si to 1 Ni; H to 1 Ni and 1 Si"}}, "at_the_top": {"bonds_to_the_slab_Å": {"Si2–Ni(s)": [2.4], "H3–Ni(s)": [1.51]}, "own_bonds_Å": {"Cl1–Si2": 2.08, "Si2–Cl4": 2.06, "Si2–Cl5": 2.07}, "bader_charge_e": -0.1, "bader_charges_e": {"Cl1": -0.7, "Si2": 2.22, "H3": -0.19, "Cl4": -0.72, "Cl5": -0.7}, "work_function_eV": {"the_layer_alone": 5.57, "with_it": 5.73}, "wavenumbers_cm-1": "246i 58 71 86 98 113 156 188 198 286 364 470 522 527 1824", "to_the_nearest_spectators_Å": ["Cl4–Cl(l) 3.12", "Si2–Cl(l) 3.13", "Cl5–Cl(l) 3.28"], "structure_Å": "Cl1 0.00 0.00 3.58; Si2 -1.34 -1.05 2.38; H3 -0.14 -0.42 1.03; Cl4 -0.87 -3.02 2.77; Cl5 -3.20 -0.86 3.27; Ni(s) -1.21 -0.71 0.01; Cl(l) 1.67 -4.52 1.75; Cl(l) -2.19 1.94 2.03; Cl(l) -5.91 -2.18 1.97"}}, "notes": ["The two faces' tops are bound in unlike ways, so their difference includes a change of path.", "In RPBE the reactant lies above the free molecule at this structure, so barriers and rates from that state mean little there."], "run_times": ["a search for a fragment's layers with the learned potential PET-MAD (106 atoms): 2,197 s on 16 vCPUs (AMD EPYC).", "anneals by molecular dynamics, and relaxations with a learned potential, and not DFT (98 atoms): 112 s on one shared H100.", "relaxations with a learned potential, and not DFT (98 atoms): 1 s on one shared H100.", "rev-vdW-DF2 relaxation of a slab in our DFT code, 5 runs (98 atoms): 70 to 111 s each on 16 vCPUs (AMD EPYC, Intel Xeon).", "rev-vdW-DF2 single point on a slab in our DFT code, with a search for lower electronic states, 3 runs (98 to 103 atoms): 60 to 374 s each on 16 vCPUs (AMD EPYC, Intel Xeon).", "a search for a fragment's poses with the learned potential PET-MAD (95 atoms): 574 s on 16 vCPUs (AMD EPYC).", "a search for a step's saddles with the learned potential PET-MAD, 2 runs (95 to 103 atoms): 1,261 to 1,332 s each on 16 vCPUs (AMD EPYC).", "a search for a fragment's poses among spectators with the learned potential PET-MAD (103 atoms): 358 s on 16 vCPUs (AMD EPYC).", "rev-vdW-DF2 search for a saddle and its ends in our DFT code, with the learned potential PET-MAD choosing the steps (103 atoms): 1,219 s on 16 vCPUs (Intel Xeon).", "r²SCAN+rVV10 single point on a slab in our DFT code, with a search for lower electronic states, 2 runs (98 to 103 atoms): 176 to 278 s each on 16 vCPUs (AMD EPYC).", "optB88-vdW single point on a slab in our DFT code, with a search for lower electronic states, 2 runs (98 to 103 atoms): 81 to 86 s each on 16 vCPUs (AMD EPYC, Intel Xeon).", "RPBE single point on a slab in our DFT code, with a search for lower electronic states, 2 runs (98 to 103 atoms): 49 to 53 s each on 16 vCPUs (AMD EPYC).", "rev-vdW-DF2 force constants of an adsorbate by finite differences in our DFT code (103 atoms): 1,186 s on 16 vCPUs (Intel Xeon)."]}